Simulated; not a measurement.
{"formula": "LaPrBr5", "space_group": "P2_1/m", "property": "effective masses", "method": {"name": "r²SCAN+rVV10 without spin–orbit coupling or phonons, as the bare bands' conductivity masses, averaged over each edge's carriers at 300 K", "program": "Our DFT code and BoltzTraP2 26.3.1", "known_error": "We have no test on magnets or on bands as narrow as its holes', whose masses depend strongly on the functional, and whose real carriers often hop as small polarons."}, "notes": ["A carrier's mass is the harmonic mean over directions.", "The distance to the next band is the least at one k-point, among the states within 0.1 eV of the edge.", "Real 4f levels, which are left out, can lie within the gap, and then take the place of a band edge.", "The moments are held in their order, which a real crystal may have lost at 300 K. Another order, even of nearly the same energy, can halve or double a heavy mass.", "Values are capped at 50 mₑ. A heavier mass is only rough, and the interpolation's noise can make it far too light.", "The remaining notes are on the crystal's structure and ground state.", "Pr is calculated as trivalent, with its 4f electrons held in the core, so their moment and levels are left out. Its PAW file is pslibrary's, regenerated with an added f projector that was set by agreement with VASP.", "r²SCAN+rVV10 can choose the wrong magnetic order, or give one to a crystal that really has none."], "caution": "The crystal's structure or ground state is in some doubt; see the notes after the results.", "values": {"electron_mass_mₑ": 2.3, "electron_masses_by_direction_mₑ": {"along b": 1.1, "along [101]": 3.2, "at 28° from [10−1]": 33}, "electron_density_of_states_mass_mₑ": 2.9, "effective_density_of_conduction_states_at_300_K_per_cm3": 1.2e+20, "distance_to_the_next_conduction_band_of_its_spin_eV": 0.01, "hole_mass_mₑ": 12, "hole_masses_by_direction_mₑ": {"along b": 5.5, "along [101]": 14, "at 29° from [10−1]": "over 50"}, "hole_density_of_states_mass_mₑ": 9.6, "effective_density_of_valence_states_at_300_K_per_cm3": 7.5e+20, "distance_to_the_next_valence_band_of_its_spin_eV": 0.0}, "structure": {"cell": {"a": 7.794, "b": 4.223, "c": 13.397, "beta": 88.49}, "sites": [["La", "2e", 0.0699, 0.25, 0.1637], ["Pr", "2e", 0.5744, 0.25, 0.6585], ["Br", "2e", 0.1539, 0.25, 0.9316], ["Br", "2e", 0.3083, 0.25, 0.49], ["Br", "2e", 0.6504, 0.25, 0.8787], ["Br", "2e", 0.6732, 0.25, 0.2712], ["Br", "2e", 0.9565, 0.25, 0.6731]], "relaxed_in": "r²SCAN+rVV10", "starting_structure": "a calculated one from the Alexandria database"}, "ground_state": {"method": "r²SCAN+rVV10", "program": "our DFT code", "energy_above_hull_meV_per_atom": 0, "magnetic_order_without_4f_moments": "antiferromagnetic", "kind_of_order_is_decided_in_this_method": false}, "notes_on_the_results": {"notes": ["Holes: 5.53 mₑ along b, 14.5 along [101] and 420 at 29° from [10−1], with a harmonic mean of 11.9. Their density-of-states mass, with all bands and valleys, is 9.60 mₑ. At the edge's own wavevector, the next band of its spin lies 0.07 eV lower. Among the states within 0.1 eV of the edge, that vertical distance falls to zero.", "The magnetic cell is twice as large as the crystal's primitive cell. That folds the bands, so the next band can be the same one, brought from another wavevector.", "The remaining notes are on the crystal's structure and ground state.", "The magnetic order is undecided, since the lowest states are too close to rank with confidence.", "The gap depends on the order: in r²SCAN+rVV10 and on the same k-points, another state, with a net moment of 1.0 μB per formula unit, has a gap that is 0.21 eV narrower.", "Where a spin is spread over several atoms, as here, the gap in r²SCAN+rVV10 was typically about half of HSE06's in our tests."]}, "run_times": {"this_property": ["Our DFT code, r²SCAN+rVV10 single point with band energies, 6 runs (28 atoms, 48 k-points, spin-polarised): from 23 s (bands at 2 k-points) to 5.2 min (bands at 320 k-points) on 16 vCPUs (Intel Xeon), summing to 17 min.", "BoltzTraP2, band interpolation and Boltzmann transport (28 atoms, 10 bands, 344 irreducible k-points): 3 s on 4 vCPUs (Intel Xeon).", "Together these used 4.5 vCPU-hours."]}}